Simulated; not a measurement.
{"formula": "Zr6IrSn", "space_group": "Pm-3", "property": "Bader charges", "method": {"name": "r²SCAN, with Bader's analysis of the density", "program": "our DFT code", "known_error": "In our tests on over 100 crystals, our DFT code's and VASP's mean charges of an element differed by 0.01 e in the median, and by about 0.3 e at most, in perchlorates, where our DFT code's match a calculation with all the electrons."}, "notes": ["A Bader charge is not an oxidation state: in a salt it's usually smaller, and in an alloy it also counts how the atoms share the space.", "Our own script averages the atoms' charges, and gives any maximum of the density on a bond between two like atoms of a non-metal or metalloid to those atoms.", "Electrons between the atoms, as in an electride, count as an atom's unless the density has a maximum there.", "The values leave out spin–orbit coupling."], "caution": "The crystal's structure or ground state is in some doubt; see the notes after the results.", "structure": {"cell": {"a": 5.512}, "sites": [["Zr", "6f", 0.2393, 0, 0.5], ["Ir", "1a", 0, 0, 0], ["Sn", "1b", 0.5, 0.5, 0.5]], "relaxed_in": "r²SCAN", "starting_structure": "a calculated one from the Alexandria database"}, "values": {"mean_charges_e": {"Zr": 0.74, "Ir": -2.77, "Sn": -1.67}, "mean_basin_volumes_Å3": {"Zr": 17.9, "Ir": 31.0, "Sn": 29.2}}, "ground_state": {"method": "r²SCAN", "program": "our DFT code", "energy_above_hull_meV_per_atom": 74, "magnetic_order": "ferromagnetic", "kind_of_order_is_decided_in_this_method": false}, "notes_on_the_results": {"notes": ["The remaining notes are on the crystal's structure and ground state.", "The magnetic order is undecided, since the lowest states are too close to rank with confidence. DFT often gives a metal weak moments that the real one lacks, so this one's may not be real."]}, "run_times": {"this_property": ["Our DFT code, r²SCAN single point with Bader charges (8 atoms, 9×9×9 k-mesh, spin-polarised): 60 s on 4 vCPUs (Intel Xeon)."]}}